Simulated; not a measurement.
{"material": "amorphous P₀.₈Ta₀.₂O₂.₅ on 4H-SiC", "family": "amorphous insulators on GaN and silicon carbide", "design": {"channel": "4H-SiC", "host": "P", "guest": "Ta", "share": 0.2, "nitrogen": 0}, "what": "one cell of amorphous P₀.₈Ta₀.₂O₂.₅", "formula": "Ta6O75P24", "method": "Quenched from the melt with the learned potential PET-MAD, which also gave the vibrations, and relaxed with its cell in r²SCAN (our DFT code). The gap with vibrations is from one snapshot, so its difference from the gap at rest is noisy. A gap is at Γ. It passes over one filled level for every 20 anions, and up to as many empty ones that are spread over fewer than ten atoms. The optical permittivity is from r²SCAN in VASP.", "check_against_measurements": {"summary": "Barriers for holes were compared with 18 photoemission values from three groups, mostly of simple oxides on GaN. A change of insulator within one group's values was 0.63 eV off, against 1.03 eV for predicting no change, but among the metal oxides alone it was hardly better than predicting no change. Barriers for electrons failed the same check (1.6 eV off, no better than no change), and oxynitrides, the interface's own dipole and the other properties are unchecked.", "properties": {"barrier for holes": {"bar": "missed, with an error in a change of 0.63 eV, where 0.5 was allowed and predicting no change gives 1.03", "least_change_taken_as_resolved": "0.65 eV"}}, "failed": {"barrier for electrons": "an error in a change of 1.63 eV, against a bar of 0.50 and 1.60 for predicting no change"}}, "known_limit": "Against 12 measured cases on GaN and SiC, ten of this method's conduction edges were within about 0.8 eV, as often high as low. MgO's was about 3 eV too low, and that of an oxide of Al and Ti 1.5 eV too high. So a change in the barrier for electrons between insulators was no better than predicting none.", "caveats": ["By our own rule, a cell is partly crystallised if its cations' strongest Bragg peak is over half a perfect crystal's. Glassy ones have 0.15 to 0.4 of it, and some lie between.", "The hybrid's gaps of these glasses can miss those of real films by about 2 eV either way. Silica's is 9.9 eV against a measured 8.9 (Afanas'ev and Stesmans, 2000), and MgO's barriers on GaN are 2.3 eV for holes and 0.1 for electrons, against a measured 1.2 and 2.8 (Supardan and colleagues, 2019)."], "quench_ps": 14.4, "partly_crystallised": false, "density_g_cm3": 2.74, "optical_permittivity_zz": 2.264, "gap_ev": {"r2scan": 4.175, "hse06": 5.34, "dielectric_dependent_pbe0": 7.997, "dielectric_dependent_pbe0_with_vibrations": 7.492}, "cations": {"P": {"anions_around": 4.0, "median_bond_angstrom": 1.557}, "Ta": {"anions_around": 6.333, "median_bond_angstrom": 2.049}}, "largest_force_left_ev_angstrom": 0.057, "structure_from_learned_potential": {"lattice_angstrom": [[12.341, 0.0, 0.0], [0.0, 12.341, 0.0], [0.0, 0.0, 12.341]], "sites_fractional": [["P", 0.9909, 0.6899, 0.6395], ["O", 0.3133, 0.274, 0.953], ["O", 0.0685, 0.1052, 0.6263], ["P", 0.6775, 0.9504, 0.1194], ["O", 0.6898, 0.0231, 0.647], ["O", 0.0637, 0.0795, 0.8963], ["O", 0.9143, 0.0182, 0.7531], ["O", 0.7512, 0.5767, 0.8772], ["O", 0.7669, 0.8718, 0.8324], ["O", 0.3908, 0.9262, 0.1958], ["O", 0.1799, 0.4858, 0.9954], ["O", 0.6418, 0.042, 0.0555], ["O", 0.7232, 0.1679, 0.5047], ["O", 0.8487, 0.9441, 0.5206], ["Ta", 0.2508, 0.0038, 0.1869], ["P", 0.5108, 0.6217, 0.2164], ["O", 0.2095, 0.1721, 0.4895], ["O", 0.7078, 0.7993, 0.6236], ["P", 0.129, 0.7614, 0.1238], ["P", 0.8801, 0.334, 0.0565], ["O", 0.0968, 0.4589, 0.7532], ["P", 0.8469, 0.3509, 0.2765], ["P", 0.051, 0.0217, 0.2791], ["O", 0.8281, 0.4698, 0.2621], ["O", 0.3535, 0.3704, 0.3143], ["O", 0.3831, 0.269, 0.5235], ["O", 0.792, 0.4122, 0.0006], ["Ta", 0.9425, 0.5682, 0.1805], ["O", 0.2774, 0.3642, 0.7717], ["O", 0.1419, 0.3012, 0.6363], ["O", 0.0949, 0.5286, 0.1833], ["O", 0.924, 0.7889, 0.6714], ["P", 0.7243, 0.6898, 0.3079], ["P", 0.4596, 0.8383, 0.1371], ["O", 0.0999, 0.8278, 0.0178], ["O", 0.7499, 0.8646, 0.0397], ["O", 0.6432, 0.1753, 0.3011], ["O", 0.0182, 0.1466, 0.3065], ["O", 0.8818, 0.5893, 0.0384], ["Ta", 0.1856, 0.1781, 0.9601], ["P", 0.1564, 0.3453, 0.7577], ["O", 0.4641, 0.2774, 0.8015], ["P", 0.8315, 0.5222, 0.9422], ["P", 0.6504, 0.0681, 0.5411], ["Ta", 0.7995, 0.8947, 0.6646], ["O", 0.7895, 0.2989, 0.3729], ["O", 0.2073, 0.6658, 0.0948], ["P", 0.1151, 0.1952, 0.5683], ["O", 0.9585, 0.4159, 0.1088], ["O", 0.293, 0.4958, 0.1676], ["Ta", 0.8075, 0.9335, 0.3762], ["P", 0.035, 0.7864, 0.9142], ["P", 0.902, 0.6688, 0.4203], ["P", 0.9675, 0.4771, 0.7535], ["O", 0.2842, 0.1587, 0.8025], ["O", 0.5357, 0.1222, 0.5525], ["O", 0.9531, 0.5995, 0.7236], ["O", 0.1058, 0.7008, 0.6195], ["O", 0.7511, 0.959, 0.2167], ["O", 0.5842, 0.8682, 0.1573], ["O", 0.2917, 0.1299, 0.2636], ["O", 0.9061, 0.7879, 0.3993], ["O", 0.9528, 0.9551, 0.305], ["O", 0.8211, 0.2883, 0.1709], ["O", 0.9285, 0.6336, 0.5362], ["O", 0.4289, 0.8106, 0.0273], ["O", 0.0738, 0.6835, 0.8752], ["O", 0.1055, 0.278, 0.8439], ["Ta", 0.3098, 0.2336, 0.3797], ["O", 0.8001, 0.6725, 0.213], ["O", 0.8951, 0.9814, 0.9514], ["O", 0.1919, 0.8402, 0.1903], ["O", 0.0277, 0.2514, 0.4806], ["O", 0.7057, 0.8059, 0.3428], ["O", 0.9703, 0.3407, 0.3094], ["O", 0.4392, 0.5496, 0.2937], ["O", 0.255, 0.0552, 0.0482], ["O", 0.9114, 0.2421, 0.9916], ["O", 0.7782, 0.6303, 0.4089], ["O", 0.0417, 0.8887, 0.8406], ["O", 0.2451, 0.5411, 0.3667], ["O", 0.4541, 0.1746, 0.3779], ["O", 0.1547, 0.9927, 0.337], ["P", 0.9805, 0.0053, 0.8519], ["P", 0.3524, 0.258, 0.8314], ["O", 0.9679, 0.6022, 0.3403], ["O", 0.9089, 0.3992, 0.6882], ["O", 0.9094, 0.7838, 0.9508], ["O", 0.6587, 0.988, 0.4458], ["P", 0.7339, 0.178, 0.3752], ["O", 0.5798, 0.3157, 0.4778], ["P", 0.3231, 0.4911, 0.2944], ["P", 0.1903, 0.5345, 0.1011], ["O", 0.1599, 0.2962, 0.3284], ["P", 0.4974, 0.2322, 0.4856], ["O", 0.8249, 0.0959, 0.3567], ["O", 0.5397, 0.5807, 0.1107], ["O", 0.02, 0.7166, 0.1616], ["O", 0.9382, 0.4807, 0.8794], ["P", 0.0506, 0.2554, 0.357], ["O", 0.0835, 0.0244, 0.1601], ["O", 0.4538, 0.7368, 0.2226], ["O", 0.6126, 0.6332, 0.2983], ["P", 0.8216, 0.8775, 0.9398], ["O", 0.1305, 0.242, 0.0718]]}, "structure_after_r2scan": {"lattice_angstrom": [[12.443, 0.216, 0.091], [0.216, 12.127, -0.151], [0.091, -0.151, 12.174]], "sites_fractional": [["P", 0.9871, 0.6893, 0.6446], ["O", 0.3144, 0.2632, 0.9499], ["O", 0.0755, 0.0911, 0.6254], ["P", 0.675, 0.9543, 0.1268], ["O", 0.6848, 0.0383, 0.6569], ["O", 0.0656, 0.0759, 0.8989], ["O", 0.9133, 0.0248, 0.7576], ["O", 0.7457, 0.5734, 0.8822], ["O", 0.7651, 0.8805, 0.8378], ["O", 0.3902, 0.9193, 0.1948], ["O", 0.1795, 0.4711, 0.9844], ["O", 0.6339, 0.0454, 0.0635], ["O", 0.7147, 0.1844, 0.5147], ["O", 0.8475, 0.9548, 0.5275], ["Ta", 0.2497, 0.9972, 0.1861], ["P", 0.5313, 0.6169, 0.2051], ["O", 0.2095, 0.1649, 0.4853], ["O", 0.7057, 0.8096, 0.6204], ["P", 0.1294, 0.7557, 0.1194], ["P", 0.8809, 0.3274, 0.0604], ["O", 0.0942, 0.4571, 0.7531], ["P", 0.8427, 0.3572, 0.2826], ["P", 0.0477, 0.0219, 0.2736], ["O", 0.8254, 0.4767, 0.26], ["O", 0.3472, 0.375, 0.3119], ["O", 0.3696, 0.2772, 0.5257], ["O", 0.7927, 0.4077, 0.0057], ["Ta", 0.9464, 0.5654, 0.1787], ["O", 0.2749, 0.3562, 0.77], ["O", 0.1389, 0.2921, 0.638], ["O", 0.0995, 0.5216, 0.1778], ["O", 0.9175, 0.7913, 0.6762], ["P", 0.7261, 0.6957, 0.3127], ["P", 0.4679, 0.8356, 0.1317], ["O", 0.0984, 0.8251, 0.0151], ["O", 0.7536, 0.8685, 0.0457], ["O", 0.6425, 0.1853, 0.3066], ["O", 0.0169, 0.1524, 0.2961], ["O", 0.8817, 0.5863, 0.0385], ["Ta", 0.1861, 0.1731, 0.9617], ["P", 0.1545, 0.3405, 0.7595], ["O", 0.4591, 0.2563, 0.7896], ["P", 0.8277, 0.5175, 0.9443], ["P", 0.6459, 0.0825, 0.5498], ["Ta", 0.7936, 0.9032, 0.6693], ["O", 0.78, 0.3135, 0.3801], ["O", 0.206, 0.6567, 0.0817], ["P", 0.1157, 0.1839, 0.5682], ["O", 0.9602, 0.4089, 0.1103], ["O", 0.2985, 0.4868, 0.1516], ["Ta", 0.8075, 0.9404, 0.3818], ["P", 0.0353, 0.7825, 0.9107], ["P", 0.903, 0.6705, 0.4219], ["P", 0.9652, 0.4732, 0.7495], ["O", 0.2786, 0.1474, 0.7954], ["O", 0.5291, 0.1346, 0.5603], ["O", 0.9455, 0.5984, 0.7264], ["O", 0.1018, 0.6972, 0.6292], ["O", 0.7472, 0.9666, 0.2243], ["O", 0.5873, 0.8679, 0.1647], ["O", 0.2899, 0.1278, 0.2632], ["O", 0.9067, 0.7914, 0.403], ["O", 0.9505, 0.9589, 0.3033], ["O", 0.8236, 0.2865, 0.1774], ["O", 0.9322, 0.6333, 0.5368], ["O", 0.4485, 0.816, 0.0162], ["O", 0.0753, 0.6759, 0.871], ["O", 0.104, 0.2768, 0.8484], ["Ta", 0.3047, 0.2367, 0.3781], ["O", 0.8029, 0.6797, 0.2163], ["O", 0.8976, 0.9834, 0.9572], ["O", 0.1943, 0.8319, 0.1873], ["O", 0.0242, 0.2401, 0.4848], ["O", 0.7058, 0.8136, 0.3533], ["O", 0.9628, 0.3463, 0.323], ["O", 0.459, 0.5305, 0.2622], ["O", 0.256, 0.046, 0.046], ["O", 0.912, 0.2307, 0.9948], ["O", 0.7808, 0.6344, 0.4135], ["O", 0.0408, 0.8852, 0.8369], ["O", 0.2701, 0.5741, 0.3447], ["O", 0.4519, 0.1801, 0.3795], ["O", 0.15, 0.9938, 0.3338], ["P", 0.9807, 0.0062, 0.8542], ["P", 0.3485, 0.2444, 0.8244], ["O", 0.9699, 0.5999, 0.3395], ["O", 0.916, 0.3947, 0.676], ["O", 0.9099, 0.7821, 0.9472], ["O", 0.6592, 0.9999, 0.4527], ["P", 0.7298, 0.1899, 0.3832], ["O", 0.5628, 0.3299, 0.4846], ["P", 0.3354, 0.4967, 0.2776], ["P", 0.192, 0.5238, 0.0907], ["O", 0.1531, 0.3026, 0.3361], ["P", 0.4864, 0.2425, 0.4896], ["O", 0.8244, 0.1069, 0.3667], ["O", 0.5848, 0.5835, 0.1029], ["O", 0.0221, 0.7139, 0.1602], ["O", 0.9315, 0.4699, 0.8755], ["P", 0.0463, 0.2568, 0.361], ["O", 0.0817, 0.0174, 0.1535], ["O", 0.4589, 0.7271, 0.2078], ["O", 0.6155, 0.6395, 0.3035], ["P", 0.8236, 0.8812, 0.9437], ["O", 0.134, 0.2386, 0.0789]]}, "run_times": ["r²SCAN and HSE06 on the channel's crystal in our DFT code (8 atoms): 8 s on 16 vCPUs (Intel Xeon).", "melt, quench and vibrations of the glass with PET-MAD, 6 runs (105 atoms): 1,913 to 1,965 s each on 4 vCPUs (AMD EPYC).", "r²SCAN relaxation of the glass in our DFT code, 6 runs (105 atoms): 298 to 914 s each on 16 vCPUs (AMD EPYC, Intel Xeon).", "levels of the glass in our DFT code, once with HSE06 and twice with dielectric-dependent PBE0, 6 runs (105 atoms): 235 to 437 s each on 16 vCPUs (AMD EPYC, Intel Xeon).", "melt and quench of the insulator on the channel with PET-MAD, 10 runs (285 atoms): 1,349 to 1,845 s each on 16 vCPUs (AMD EPYC).", "r²SCAN relaxation of the stack in our DFT code, 10 runs (381 atoms): 317 to 1,799 s each on 16 vCPUs (Intel Xeon)."]}